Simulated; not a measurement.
{"property": "hyperfine couplings of a paramagnetic defect, as ESR and ENDOR would see them", "host": "germanium", "formula": "Ge", "defect": "vanadium (V, which isn't a vacancy) on a site of Ge", "symbol": "V_Ge", "charge": -1, "spin_S": "1", "method": "Every coupling is calculated by DFT, and not measured, in the plane-wave PAW program VASP 6.6.1 (a patched build), with the tensors as in Szász, Hornos, Marsman and Gali (Phys. Rev. B 88, 075202). Each is under its method's name: the screened hybrid HSE06; DD-PBE0, an unscreened hybrid with a share of 1/ε∞ = 0.065 of exact exchange (with ε∞ from HSE06 in our DFT code); the meta-GGA r²SCAN; or the GGA PBEsol. With less exact exchange a trapped carrier tends to spread further. The cell has 216 sites, on the measured lattice (at 298 K, doi:10.1107/S0021889875010965), with one mean-value k-point, a cutoff of 400 eV and the PAW files Ge_GW and V_pv. The starting structure and the spin came from an earlier search over sites, shapes and spins, in r²SCAN and HSE06 in our DFT code. HSE06 relaxed it at that spin, aiming at forces under 0.05 eV/Å. Each method was then made self-consistent at that one structure and spin, from HSE06's orbitals. To show the one k-point's error, which is probably smaller in the hybrids, PBEsol was also run on a 2×2×2 Monkhorst–Pack mesh. The contact term includes VASP's perturbative term for the core's polarisation at V, which VASP finds with a GGA's potential in every method. It leaves out the frozen core's polarisation at Ge. No quadrupole coupling is given for Ge, as the field gradient there depends too much on the PAW file or on spin–orbit coupling. No zero-field splitting is given, since this method can't give one for spins on heavier atoms or on separate anions. The calculation is scalar-relativistic, with no spin–orbit coupling, and so has no g shift and no orbital term. It has no vibrations either. Nuclear spins, moments and abundances are from EasySpin's table, after Stone (IAEA INDC(NDS)-0658 and 0650). For V the quadrupole moment is from Stone's later table (INDC(NDS)-0833).", "lab_check": "For transition-metal guests' own nuclei, the method missed its check against 28 measured couplings: HSE06's median error in a coupling's size was 39%, with 8 within 30%. DD-PBE0's was 39%, r²SCAN's 51% and PBEsol's 48%. Even the 16 d³ and d⁵ ions of V to Fe, which have little orbital moment, were all too small in size in HSE06, by 30 to 57%. The 5 d⁷ and d⁸ ions of Co, Ni and Cu, whose orbital term is left out, were all too large, by 15 to 216%. For nuclei other than transition-metal guests' own, the method passed its check against 73 measured couplings of 45 centres: HSE06's median error in a coupling's size was 7%, with 65 within 30%. DD-PBE0's was 7%, r²SCAN's 10% and PBEsol's 19%. HSE06's median error in 16 measured quadrupole couplings' sizes was 8%, and 58 of 71 centres had the point group of their source's model. Signs weren't checked, and many of the measured values were read from abstracts or from others' tables. Another 8 measured centres have no finished calculation.", "known_error": "In tests in HSE06 on a few centres, the largest coupling of the atom with the most spin changed by up to 7% in a cell twice as large (5 centres, in SiC, AlN, Si₃N₄ and HfO₂), by up to 3% with a higher cutoff and finer grids (9 centres), and by under 1% when relaxed further (10). In the first two of those tests, weaker couplings changed by up to 11% and 6%. All of those were at the Γ point. For five more centres in smaller cells of InGaZnO₄, In₂O₃ and ZnO, three of them at a mean-value point, the higher cutoff and finer grids changed none by over 4%. In narrower gaps the spin reaches further, and the errors are larger: for Se⁺ in Si, in PBEsol, 512 sites on a mesh changed the nearest Si's coupling by about 20%, and a weaker one by over a factor of two. Each PAW file was tested on a few small radicals or free ions, against all-electron X2C in PySCF in the same functional, with the coupling's operator by our own code. Each isotope below has VASP's error in a for the worst test with s-like spin, and for the worst with pure p or d spin, whose a comes from polarisation alone, where there was such a test. Those errors are percentages of the all-electron HSE06 value, and a positive one lies on the side away from zero. With p or d spin, much of r²SCAN's and PBEsol's difference from HSE06 in a is this error in the core's treatment, so b and the atoms' spins compare the functionals more fairly. The field gradients weren't tested in that way. Quadrupole couplings of B, Zn, Ga, Ge and In may be somewhat off. Searching 47 defects again, with three times the random moves, found a state that was over 0.1 eV lower at 5 of their 154 stable charges (3%), all in oxides.", "definitions": "Couplings are for H = S·A·I, with the state's whole spin S, and include the sign of the isotope's magnetic moment. The isotropic part a is the contact term. The axial part b is half of the dipolar principal value of largest size, so an axial tensor has a + 2b along its axis and a − b across it. At g = 2, 28.0 MHz splits a line by 1 mT. Vzz is the electric field gradient's principal value of largest size, and η is |Vxx − Vyy|/|Vzz|. In the methods other than HSE06, b and Vzz are from the principal values whose axes lie nearest to HSE06's. An atom's spin is the net spin, in electrons, of all the space that is nearer to it than to any other atom, so a vacancy's is shared among its neighbours. The parts by angular momentum are those within its PAW sphere, which misses much of a diffuse orbital and can take in some of a neighbour's. Places are in Å from the defect's middle. They and the axes are in the Cartesian frame of the primitive cell below. A small v is a vacancy.", "notes": ["Spin lies in the d shell of V. Except in high-spin d⁵ and octahedral d³, the missing orbital term can change its couplings by up to a factor of three, or even their sign."], "structure_in_HSE06": {"in_words": "One V lies on a 4-fold site of Ge, with 4 Ge at 2.46 to 2.47 Å.", "atoms_as_element_x_y_z_spin": ["V 0.00 0.00 0.00 2.30", "Ge 1.41 1.41 1.44 -0.04", "Ge 1.41 -1.44 -1.41 -0.04", "Ge -1.44 1.41 -1.42 -0.04", "Ge -1.43 -1.43 1.43 -0.04"]}, "spin_on_all_atoms_by_element": {"HSE06": {"Ge": -0.3, "V": 2.3}, "DD-PBE0": {"Ge": -0.14, "V": 2.14}, "r²SCAN": {"Ge": -0.2, "V": 2.2}, "PBEsol": {"Ge": -0.06, "V": 2.06}, "PBEsol on the mesh": {"Ge": -0.06, "V": 2.06}}, "isotopes": {"⁵¹V": {"I": "7/2", "γ/2π_MHz/T": 11.213, "Q_barn": -0.052, "natural_abundance_percent": 99.75, "tests_on_radicals": {"with pure d spin": {"all_electron_a_in_HSE06_MHz": -278, "VASP's_error_percent": {"HSE06": 1, "PBEsol": 5}}}}, "⁷³Ge": {"I": "9/2", "γ/2π_MHz/T": -1.49, "Q_barn": -0.19, "natural_abundance_percent": 7.73, "tests_on_radicals": {"with s-like spin": {"all_electron_a_in_HSE06_MHz": -209, "VASP's_error_percent": {"HSE06": 1, "r²SCAN": -2, "PBEsol": 1}}, "with pure p spin": {"all_electron_a_in_HSE06_MHz": -60.2, "VASP's_error_percent": {"HSE06": -3, "r²SCAN": -14, "PBEsol": 0}}, "VASP's_error_in_b_in_HSE06_percent": 1}}}, "about_the_shells": "No symmetry was imposed on the runs. The approximate point group has those of the crystal's operations that keep the nearby atoms within 0.07 Å (0.2 Å in a flexible network, if its bonds match), and the main spins and their couplings within 15%, in HSE06 or on a mesh if one was run. Spins and tensors are averaged over it, since the supercell and its k-point often have less symmetry than the defect. Where they split like nuclei by more than that, the group found is too low. A shell is the nuclei of one element that lie about as far from the defect's middle and whose principal values match within about 5% of the largest, by symmetry or by chance. Its values are their mean, and its place, neighbours and axis are those of one of them. Only the defect's own atoms, those with the most spin and the most strongly coupled are given, and none that lies nearly as close to the defect's image in the next cell. The values are for one frozen structure, whose spin can be gathered on fewer atoms than ESR finds. A real centre that hops or tunnels between like distortions shows their average, and one on another of the host's sites may differ.", "approximate_point_group": "Td", "shells": [{"nucleus": "⁵¹V", "count": 1, "role": "the defect's own and the one with the most spin in HSE06", "place_Å": "0.00 0.00 0.00", "neighbours": "4 Ge at 2.46 to 2.47 Å", "spin_on_each_atom": {"HSE06": 2.303, "DD-PBE0": 2.143, "r²SCAN": 2.197, "PBEsol": 2.058, "PBEsol on the mesh": 2.058}, "spin_in_its_sphere_in_HSE06": {"s": 0.025, "p": 0.001, "d": 2.085}, "isotropic_a_MHz": {"HSE06": -40.1, "DD-PBE0": -33.9, "PBEsol": -33.3, "PBEsol on the mesh": -33.2}, "core's_part_of_a_in_HSE06_MHz": -279, "axial_b_MHz": {"HSE06": 0.0, "DD-PBE0": 0.0, "r²SCAN": 0.0, "PBEsol": 0.0, "PBEsol on the mesh": 0.0}, "principal_values_in_HSE06_MHz": [-40.1, -40.1, -40.1], "quadrupole_coupling_eQVzz/h_MHz": {"HSE06": 0.0, "DD-PBE0": 0.0, "r²SCAN": 0.0, "PBEsol": 0.0, "PBEsol on the mesh": 0.0}}, {"nucleus": "⁷³Ge", "count": 4, "place_Å": "-1.43 -1.43 1.43", "from_the_nearest_atom_with_the_most_spin_Å": 2.47, "neighbours": "3 Ge at 2.44 Å and 1 V at 2.47 Å", "spin_on_each_atom": {"HSE06": -0.041, "DD-PBE0": -0.019, "r²SCAN": -0.032, "PBEsol": -0.008, "PBEsol on the mesh": -0.008}, "spin_in_its_sphere_in_HSE06": {"s": -0.015, "p": -0.036, "d": 0.008}, "isotropic_a_MHz": {"HSE06": 26.6, "DD-PBE0": 21.7, "r²SCAN": 23.4, "PBEsol": 20.8, "PBEsol on the mesh": 20.8}, "axial_b_MHz": {"HSE06": 1.11, "DD-PBE0": 0.93, "r²SCAN": 1.1, "PBEsol": 0.88, "PBEsol on the mesh": 0.87}, "principal_values_in_HSE06_MHz": [28.8, 25.4, 25.4], "axis_of_b_in_HSE06": "0.58 0.58 -0.58"}, {"nucleus": "⁷³Ge", "count": 12, "place_Å": "-2.84 -2.84 0.03", "from_the_nearest_atom_with_the_most_spin_Å": 4.02, "neighbours": "4 Ge at 2.44 to 2.45 Å", "spin_on_each_atom": {"HSE06": -0.001, "DD-PBE0": 0.001, "r²SCAN": 0.002, "PBEsol": 0.003, "PBEsol on the mesh": 0.003}, "spin_in_its_sphere_in_HSE06": {"s": 0.002, "d": -0.001}, "isotropic_a_MHz": {"HSE06": -2.56, "DD-PBE0": -4.56, "r²SCAN": -4.31, "PBEsol": -5.99, "PBEsol on the mesh": -5.95}, "axial_b_MHz": {"HSE06": -0.06, "DD-PBE0": -0.04, "r²SCAN": -0.07, "PBEsol": -0.02, "PBEsol on the mesh": -0.02}, "principal_values_in_HSE06_MHz": [-2.69, -2.52, -2.48], "axis_of_b_in_HSE06": "0.68 0.68 -0.27"}, {"nucleus": "⁷³Ge", "count": 12, "place_Å": "-1.42 -4.26 4.26", "from_the_nearest_atom_with_the_most_spin_Å": 6.19, "neighbours": "4 Ge at 2.44 to 2.45 Å", "spin_on_each_atom": {"HSE06": -0.005, "DD-PBE0": -0.003, "r²SCAN": -0.004, "PBEsol": -0.002, "PBEsol on the mesh": -0.002}, "spin_in_its_sphere_in_HSE06": {"s": -0.001, "p": -0.002}, "isotropic_a_MHz": {"HSE06": 1.42, "DD-PBE0": 0.89, "r²SCAN": 1.18, "PBEsol": 0.7, "PBEsol on the mesh": 0.68}, "axial_b_MHz": {"HSE06": 0.12, "DD-PBE0": 0.08, "r²SCAN": 0.1, "PBEsol": 0.07, "PBEsol on the mesh": 0.07}, "principal_values_in_HSE06_MHz": [1.66, 1.32, 1.28], "axis_of_b_in_HSE06": "0.64 0.55 -0.55"}, {"nucleus": "⁷³Ge", "count": 12, "place_Å": "5.65 5.65 0.01", "from_the_nearest_atom_with_the_most_spin_Å": 8.0, "neighbours": "4 Ge at 2.45 Å", "spin_on_each_atom": {"HSE06": -0.003, "DD-PBE0": -0.002, "r²SCAN": -0.003, "PBEsol": -0.002, "PBEsol on the mesh": -0.002}, "spin_in_its_sphere_in_HSE06": {"p": -0.002}, "isotropic_a_MHz": {"HSE06": 0.73, "DD-PBE0": 0.52, "r²SCAN": 0.64, "PBEsol": 0.46, "PBEsol on the mesh": 0.47}, "axial_b_MHz": {"HSE06": 0.08, "DD-PBE0": 0.06, "r²SCAN": 0.07, "PBEsol": 0.06, "PBEsol on the mesh": 0.06}, "principal_values_in_HSE06_MHz": [0.88, 0.66, 0.65], "axis_of_b_in_HSE06": "0.58 0.58 -0.56"}], "agreement_between_methods": {"about": "Each is against HSE06. The overlap is 1 − Σ|s − s′|/Σ(|s| + |s′|) over all atoms, and is 1 where their spins are the same. The counts and the mean are over the shells above that have a principal value of 5 MHz or more in HSE06, and the mean is of the changes' sizes, in the principal value whose axis lies nearest to that of HSE06's largest.", "DD-PBE0": {"overlap_of_the_atoms'_spins": 0.93, "shells_with_the_same_sign_of_a": "2 of 2", "same_strongest_shell": true, "mean_change_in_the_largest_principal_value_percent": 17}, "r²SCAN": {"overlap_of_the_atoms'_spins": 0.96, "shells_with_the_same_sign_of_a": "1 of 2", "same_strongest_shell": true, "mean_change_in_the_largest_principal_value_percent": 114}, "PBEsol": {"overlap_of_the_atoms'_spins": 0.9, "shells_with_the_same_sign_of_a": "2 of 2", "same_strongest_shell": true, "mean_change_in_the_largest_principal_value_percent": 19}}, "host_crystal": {"space_group": "Fd-3m", "primitive_cell_Å": ["0.0000 2.8289 -2.8289", "-2.8285 -2.8288 0.0000", "0.0000 2.8289 2.8289"], "supercell_matrix": [[3, 6, 3], [3, 0, 3], [3, 0, -3]], "nearest_image_Å": 17}, "run_times": ["a rough start in PBEsol or PBEsol+U, an HSE06 relaxation, and the couplings in HSE06 and then in the three other methods, and in PBEsol on a mesh, in VASP (216 atoms): 37,857 s on 32 vCPUs (Intel Xeon)."]}